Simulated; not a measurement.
{"formula": "CaMg2Bi2", "space_group": "P-3m1", "property": "relaxed structure and ground state", "method": {"name": "BLYP", "program": "dft", "in_general": "The crystal is relaxed with density functional theory in a plane-wave PAW code, using BLYP, a GGA functional, with spin. DFT starts from a learned potential's guess (PET-MAD or PET-OMat) where that lies near the starting structure, and from the starting structure too where the guess goes far. A few collinear magnetic orders are tried wherever a moment survives, and the relaxation keeps the starting symmetry unless such an order lowers it. All this is at 0 K, for perfectly ordered crystals, without zero-point energy, spin–orbit coupling, a Hubbard U or long-range dispersion forces.", "caveats": ["Spin–orbit coupling, which is left out, may narrow or close this gap. In our tests on 266 insulators with bismuth, pooled over methods from PBE and r²SCAN to hybrids and G₀W₀, it took 0.45 eV off the gap in the median, and up to 1.7."]}, "structure": {"cell": {"a": 4.841, "c": 7.882}, "sites": [["Ca", "1a", 0, 0, 0], ["Mg", "2d", "1/3", "2/3", 0.3718], ["Bi", "2d", "1/3", "2/3", 0.7561]], "relaxed_in": "BLYP", "starting_structure": "a measured one from the Crystallography Open Database", "before_relaxation": {"space_group": "P-3m1", "cell": {"a": 4.724, "c": 7.651}, "sites": [["Ca", "1a", 0, 0, 0], ["Mg", "2d", "1/3", "2/3", 0.3699], ["Bi", "2d", "1/3", "2/3", 0.7587]]}}, "values": {"volume_Å3_per_atom": 32.0, "density_g_per_cm3": 5.26, "formation_energy_eV_per_atom": -0.662, "band_gap_eV": 0.48, "least_direct_gap_eV": 0.48, "magnetic_order": "none"}, "measured": ["Measured at 173 K: a = 4.724 Å and c = 7.651 Å (May et al., Inorganic Chemistry, 2011; COD 4326718). The relaxed volume is 8.2% larger. In the measured cell, the relaxed fractional coordinates put every atom within 0.02 Å of its measured place."], "notes_on_the_results": {"notes": ["Relaxed CaMg₂Bi₂: space group P-3m1, 5 atoms in the primitive cell, 32.00 Å³ per atom, 5.26 g/cm³", "Neighbours: Ca has 6 Bi at 3.39 Å [octahedron]. Mg has 4 Bi (3 at 2.97 and 1 at 3.03 Å) and 3 Mg at 3.45 Å. Bi has 4 Mg (3 at 2.97 and 1 at 3.03 Å) and 3 Ca at 3.39 Å.", "Formation energy: −0.662 eV per atom, from fcc Ca (space group Fm-3m), hcp Mg (space group P6_3/mmc) and rhombohedral Bi (space group R-3m).", "Magnetism: no moments survive from a start with parallel spins.", "Band gap (BLYP): 0.48 eV, direct, at Γ. Spin–orbit coupling, which is left out, may narrow or close this gap. In our tests on 266 insulators with bismuth, pooled over methods from PBE and r²SCAN to hybrids and G₀W₀, it took 0.45 eV off the gap in the median, and up to 1.7."]}, "run_times": {"this_calculation": ["BLYP single point, 2 runs (5 atoms): 4 s (75 k-points, spin-polarised) and 5 s (288 k-points) on 4 vCPUs (Intel Xeon).", "BLYP relaxation (5 atoms, 144 k-points, 6 steps): 7 s on 4 vCPUs (Intel Xeon).", "BLYP single point with band energies, 2 runs (5 atoms, 196 k-points): 5 s (bands at 4 k-points) and 11 s (bands at 125 k-points) on 4 vCPUs (Intel Xeon).", "Together these used 2.1 vCPU-minutes."]}}